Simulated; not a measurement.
{"formula": "Ga7AlAs8", "space_group": "F-43m", "property": "a dopant's or impurity's charge states, levels and formation energy", "of": {"defect": "Ni on Al's site"}, "series": ["Guests on Al's site in Ga7AlAs8 (F-43m)", "Ni on Al's site in different crystals"], "results": {"r²SCAN": {"method": {"name": "r²SCAN supercell at one k-point, searched from several starting structures in PBEsol, corrected for its size, and set against HSE06's band edges, with the energies of the states that are stable or nearly so from a larger supercell of 128 atoms at four k-points", "program": "VASP 6.6.1 for the supercells and the alignment of the band edges, and our DFT code for the host's permittivities, gap in HSE06 and competing phases, with our own scripts for the search, the relaxations and the size correction", "known_error": "As it's run here, against 45 measured levels of 3d metals on a site (19 in Si or Ge), this method was 0.21 eV off on average, or 17% of the gap (101% at worst), and mostly too high, where guessing mid-gap is 24% off. Any that it didn't find in the gap (8) count as at its edge. That missed our pass mark, since it often mistook the change from one guest to another. As it's run here, 30 levels of 3d metals were 0.19 eV from measured ones on average, or 22% of their mean depth, and mostly too high. Any that it didn't find in the gap (1) count as at its edge. The tests of the method as it's run here weren't blind: the calculation, and our rules for which values count, were refined after results on those cases had been seen, though nothing was fitted to them. With earlier builds and no larger supercell, a blind test passed our mark on 28 levels of Ti to Cu, nearly all in tetrahedral semiconductors, whose depths were 0.18 eV from measured ones on average (21% of the mean depth), though both in gaps of over 3.5 eV were 0.8 eV too high. Formation energies were checked only for 8 interstitial 3d metals in Si, and were 0.43 eV (16%) from measured ones on average, and mostly too low.", "formation_energies": "They are VASP's, all lowered by 0.01 eV, which is our DFT code's difference from it on single points at a charge of −1, each with its own elements. That is because VASP's PAW files here are lighter."}, "values": {"host_band_gap_in_HSE06_eV": 1.48, "stable_charges": [0, -1, -2], "transition_levels": [{"charges": "0/-1", "above_valence_band_eV": 0.5, "below_conduction_band_eV": 0.98}, {"charges": "-1/-2", "above_valence_band_eV": 1.3, "below_conduction_band_eV": 0.19}], "formation_energy_with_fermi_level_at_valence_band_top_eV": {"+1": 1.44, "0": 1.42, "-1": 1.92, "-2": 3.22, "-3": 5.11}, "formation_energy_with_fermi_level_in_mid_gap_eV": 1.18, "growth_for_these_energies": {"favours_the_defect": "most", "chemical_potentials_from_elements_at_0_K_eV": {"Ni": -0.36, "Al": -1.02}, "in_equilibrium_with": ["solid NiAs₂ from the Materials Project", "solid Ni₁₁As₈ from the Materials Project", "solid AlAs from the Materials Project"]}, "unpaired_electrons": {"0": 3, "-1": 2, "-2": 1}, "capture_of_a_carrier": {"charge_before": 0, "captures": "electron", "zero_phonon_line_eV": 0.98, "relaxation_energy_eV": 0.14, "mean_phonon_energy_meV": 21, "huang_rhys_factor": 6.6, "classical_barrier_to_nonradiative_capture_eV": 1.31, "emission_peak_if_radiative_eV": 0.85, "emission_width_at_300_K_eV": 0.2}}, "bader_charges": {"method": "Bader's partition of r²SCAN's density in our DFT code, on VASP's structures and spins, in units of e. They are usually much smaller than formal charges.", "by_the_cell's_charge": {"0": {"guest": 0.37, "atom_that_it_replaces": 2.1, "nearest_neighbours": [{"element": "As", "count": 4, "mean_charge": -0.66, "in_the_perfect_crystal": -1.11}]}, "−1": {"guest": 0.34, "atom_that_it_replaces": 2.1, "nearest_neighbours": [{"element": "As", "count": 4, "mean_charge": -0.69, "in_the_perfect_crystal": -1.11}]}, "−2": {"guest": 0.19, "atom_that_it_replaces": 2.1, "nearest_neighbours": [{"element": "As", "count": 4, "mean_charge": -0.67, "in_the_perfect_crystal": -1.11}]}}}, "second_code": {"method": "Our DFT code repeated the stable states in r²SCAN as single points on VASP's structures and spins, with its own PAW files and its own energies of the elements. It then searched each for a lower electronic state, with the spin free and the atoms held. The structures, the band edges, any change in a larger supercell and any hydrogen-like estimate are taken from the first calculation, so those aren't checked.", "levels_above_valence_band": {"(0/−1)": {"VASP_eV": 0.5, "dft_eV": 0.49, "difference_as_percent_of_the_gap": -0.4}, "(−1/−2)": {"VASP_eV": 1.3, "dft_eV": 1.31, "difference_as_percent_of_the_gap": 0.9}}, "formation_energy_from_the_elements_in_mid_gap": {"VASP_eV": 1.85, "dft_eV": 1.84, "difference_as_percent": -0.5}, "search_by_charge": {"0": "It found no state more than 0.05 eV lower.", "−1": "It found no state more than 0.05 eV lower.", "−2": "It found no state more than 0.05 eV lower."}}}, "HSE06": {"method": {"name": "HSE06 supercell at one k-point, with the atoms relaxed from where r²SCAN left them after a search in PBEsol, and corrected for its size, with r²SCAN's changes of energy in a larger supercell of 128 atoms at four k-points", "program": "Our DFT code, after the semilocal runs in VASP 6.6.1, with our own scripts for the search, the relaxations and the size correction", "known_error": "As it's run here, against 45 measured levels of 3d metals on a site (19 in Si or Ge), this method was 0.18 eV off on average, or 16% of the gap (101% at worst), where guessing mid-gap is 24% off. Any that it didn't find in the gap (7) count as at its edge. That missed our pass mark, since it often mistook the change from one guest to another. As it's run here, 30 levels of 3d metals were 0.18 eV from measured ones on average, or 21% of their mean depth. Any that it didn't find in the gap (5) count as at its edge. The tests of the method as it's run here weren't blind: the calculation, and our rules for which values count, were refined after results on those cases had been seen, though nothing was fitted to them."}, "values": {"host_band_gap_eV": 1.48, "stable_charges": [0, -1, -2], "transition_levels": [{"charges": "0/-1", "above_valence_band_eV": 0.25, "below_conduction_band_eV": 1.23}, {"charges": "-1/-2", "above_valence_band_eV": 1.31, "below_conduction_band_eV": 0.18}], "capture_of_a_carrier": {"charge_before": 0, "captures": "electron", "zero_phonon_line_eV": 1.23, "relaxation_energy_eV": 0.15, "mean_phonon_energy_meV": 21, "huang_rhys_factor": 7.4, "classical_barrier_to_nonradiative_capture_eV": 1.92, "emission_peak_if_radiative_eV": 1.08, "emission_width_at_300_K_eV": 0.21}}}, "DD-RSH-CAM": {"method": {"name": "DD-RSH-CAM supercell at one k-point, with the atoms relaxed from where r²SCAN left them after a search in PBEsol, and also from where the other hybrid did, and corrected for its size, with r²SCAN's changes of energy in a larger supercell of 128 atoms at four k-points", "program": "Our DFT code, after the semilocal runs in VASP 6.6.1, with our own scripts for the search, the relaxations and the size correction", "known_error": "As it's run here, against 42 measured levels of 3d metals on a site (19 in Si or Ge), this method was 0.23 eV off on average, or 19% of the gap (89% at worst), where guessing mid-gap is 24% off. Any that it didn't find in the gap (7) count as at its edge. That missed our pass mark, since it often mistook the change from one guest to another. It gave no value for 3 more. As it's run here, 27 levels of 3d metals were 0.44 eV from measured ones on average, or 51% of their mean depth. We count that as a miss. Any that it didn't find in the gap (7) count as at its edge. It gave no value for 3 more, which may be the harder ones. The tests of the method as it's run here weren't blind: the calculation, and our rules for which values count, were refined after results on those cases had been seen, though nothing was fitted to them."}, "values": {"host_band_gap_eV": 1.71, "stable_charges": [0, -1], "further_charges_may_be_stable": true, "transition_levels": [{"charges": "0/-1", "above_valence_band_eV": null, "below_conduction_band_eV": null}]}}}, "agreement": "The functionals r²SCAN, HSE06 and DD-RSH-CAM agree that this defect can turn negative (an acceptor level), but not on its charges: in r²SCAN and HSE06 it is stable at a charge of 0, −1 and −2; in DD-RSH-CAM at 0 and −1. A level counts here however deep it is, and needn't dope the crystal. Further charges may be stable in DD-RSH-CAM. Of the levels that can be compared, (0/−1) differs most: r²SCAN and HSE06 put it 34% and 17% of the way up their gaps, and differ by 17% of the gap. Levels that aren't settled in DD-RSH-CAM are left out of this comparison, and may differ more. These results aren't independent: the hybrids start from r²SCAN's structures and spins, or from each other's, and try no other charge, and r²SCAN takes HSE06's band edges.", "formation_energy_from_the_elements_in_mid_gap": {"about": "The guest comes from its element at 0 K, and any atom that it replaces returns to its own, so no compound limits their chemical potentials. The Fermi level is in the middle of HSE06's gap, and each method has its own lowest charge there. The elements have r²SCAN's structures and magnetic orders in each method, but for weak moments and moves worth under 0.05 eV, and any change that r²SCAN found in a larger supercell is added in each. Unless it's noted otherwise, the r²SCAN and rev-vdW-DF2 values are VASP's, shifted by our DFT code's difference from it on single points in r²SCAN. The HSE06 value comes from the same code and supercells as its levels, with no dispersion forces. The rev-vdW-DF2 value comes from single points in VASP on r²SCAN's structures and spins, at each charge within 0.5 eV of the lowest in r²SCAN. HSE06's and rev-vdW-DF2's formation energies haven't been checked against measurements. HSE06's value rests on elemental Ni, and a hybrid is poorly suited to a magnetic metal.", "r²SCAN": {"program": "VASP, shifted towards our DFT code", "charge": -1, "energy_eV": 1.84}, "HSE06": {"program": "our DFT code", "charge": -1, "energy_eV": 1.46, "by_charge_with_fermi_level_at_valence_band_top_eV": {"0": 1.95, "−1": 2.2, "−2": 3.51}}, "rev-vdW-DF2": {"program": "VASP, shifted towards our DFT code", "charge": -1, "energy_eV": 1.76}, "agreement": {"on_the_sign": "they agree", "spread_eV": 0.38, "spread_as_percent_of_the_mean_size": 23}}, "explaining_quantities": {"about": "These are for the first supercell, and the charges that came out stable, except those whose energy is only an estimate. Each functional relaxes from the last one's structure, and stops once it's predicted to gain under 8 meV more (16 in r²SCAN, after its first step), so distances may be a few hundredths of an Å off its own minimum, or still the last one's. One k-point can split bonds that should be equal, by as much as 6% for a soft centre in a narrow gap, and so a splitting of that size doesn't show a real distortion. A guest's move off its site may be false too. Orbitals are Kohn–Sham ones at the supercell's one k-point, which misses the band edges, and count from that functional's own valence-band top with no correction for the cell's charge, so they aren't transition levels. The nearest atoms needn't all be bonded.", "host_band_edges_on_r²SCAN's_structure_with_the_mean_potentials_aligned": {"r²SCAN": {"valence_band_top_eV": 0.0, "conduction_band_bottom_eV": 1.06}, "HSE06": {"valence_band_top_eV": -0.17, "conduction_band_bottom_eV": 1.31}}, "host_static_permittivity_in_r²SCAN_principal_values": [13.1, 13.1, 13.1], "r²SCAN": {"moments_and_shares": "within VASP's atomic spheres", "nearest_atoms_of_the_replaced_atom_Å": {"As": [2.45, 2.45, 2.45, 2.45]}, "by_charge": {"0": {"nearest_atoms_Å": {"As": [2.34, 2.35, 2.35, 2.35]}, "guest_off_its_site_Å": 0.05, "largest_move_of_a_host_atom_Å": 0.16, "the_cell's_moment_μB": 3, "moment_on_the_guest_μB": 1.25, "highest_filled_orbital": {"eV": 0.0, "percent_on_the_guest": 11}, "lowest_empty_orbital": {"eV": 0.35, "percent_on_the_guest": 67}}, "-1": {"nearest_atoms_Å": {"As": [2.33, 2.34, 2.34, 2.34]}, "guest_off_its_site_Å": 0.07, "largest_move_of_a_host_atom_Å": 0.15, "the_cell's_moment_μB": 2, "moment_on_the_guest_μB": 1.11, "highest_filled_orbital": {"eV": 0.08, "percent_on_the_guest": 14}, "lowest_empty_orbital": {"eV": 0.94, "percent_on_the_guest": 65}}, "-2": {"nearest_atoms_Å": {"As": [2.29, 2.31, 2.31, 2.32]}, "guest_off_its_site_Å": 0.07, "largest_move_of_a_host_atom_Å": 0.2, "the_cell's_moment_μB": 1, "moment_on_the_guest_μB": 0.71, "highest_filled_orbital": {"eV": 0.81, "percent_on_the_guest": 63}, "lowest_empty_orbital": {"eV": 1.37, "percent_on_the_guest": 70}}}}, "HSE06": {"moments_and_shares": "Hirshfeld's and Voronoi's, in our DFT code", "nearest_atoms_of_the_replaced_atom_Å": {"As": [2.45, 2.45, 2.45, 2.45]}, "by_charge": {"0": {"nearest_atoms_Å": {"As": [2.37, 2.37, 2.37, 2.38]}, "guest_off_its_site_Å": 0.07, "largest_move_of_a_host_atom_Å": 0.15, "the_cell's_moment_μB": 3, "moment_on_the_guest_μB": 1.48, "highest_filled_orbital": {"eV": -0.1, "percent_on_the_guest": 3}, "lowest_empty_orbital": {"eV": 0.57, "percent_on_the_guest": 24}}, "-1": {"nearest_atoms_Å": {"As": [2.4, 2.4, 2.4, 2.4]}, "guest_off_its_site_Å": 0.09, "largest_move_of_a_host_atom_Å": 0.1, "the_cell's_moment_μB": 2, "moment_on_the_guest_μB": 1.47, "highest_filled_orbital": {"eV": -0.06, "percent_on_the_guest": 4}, "lowest_empty_orbital": {"eV": 1.78, "percent_on_the_guest": 61}}, "-2": {"nearest_atoms_Å": {"As": [2.35, 2.36, 2.36, 2.39]}, "guest_off_its_site_Å": 0.08, "largest_move_of_a_host_atom_Å": 0.15, "the_cell's_moment_μB": 1, "moment_on_the_guest_μB": 0.91, "highest_filled_orbital": {"eV": 0.49, "percent_on_the_guest": 36}, "lowest_empty_orbital": {"eV": 2.05, "percent_on_the_guest": 0}}}}, "DD-RSH-CAM": {"moments_and_shares": "Hirshfeld's and Voronoi's, in our DFT code", "nearest_atoms_of_the_replaced_atom_Å": {"As": [2.44, 2.44, 2.44, 2.44]}, "by_charge": {"-1": {"is_settled": false, "nearest_atoms_Å": {"As": [2.45, 2.45, 2.45, 2.45]}, "guest_off_its_site_Å": 0.08, "largest_move_of_a_host_atom_Å": 0.09, "the_cell's_moment_μB": 2, "moment_on_the_guest_μB": 1.84, "highest_filled_orbital": {"eV": -0.1, "percent_on_the_guest": 2}, "lowest_empty_orbital": {"eV": 2.14, "percent_on_the_guest": 0}}}}}, "structure": {"host": {"relaxed_in": "r²SCAN", "relaxed_by": "our DFT code", "cell": {"a": 11.34}, "sites": [["Ga", "4a", 0, 0, 0], ["Ga", "24g", 0.0002, 0.25, 0.25], ["Al", "4b", 0.5, 0.5, 0.5], ["As", "16e", 0.3751, 0.3751, 0.3751], ["As", "16e", 0.875, 0.875, 0.875]], "starting_structure": "an ordered model of a disordered alloy, made by putting other elements into a structure from the Materials Project or the Crystallography Open Database and relaxing it with the learned potential PET-OMat"}, "defect_in_r²SCAN": {"supercell_vectors_Å": [[0.0, 11.34, 0.0], [-11.34, 0.0, 0.0], [0.0, 0.0, 11.34]], "the_16_nearest_atoms_from_the_guest_by_charge_Å": {"0": [["As", 1.36, 1.36, -1.35], ["As", -1.33, -1.33, -1.41], ["As", -1.32, 1.41, 1.33], ["As", 1.41, -1.32, 1.33], ["Ga", -2.78, 0.05, 2.78], ["Ga", -2.78, -2.78, -0.04], ["Ga", 0.05, -2.78, 2.78], ["Ga", 0.04, -2.78, -2.86], ["Ga", -2.79, 0.04, -2.86], ["Ga", 2.86, -2.78, -0.03], ["Ga", -2.78, 2.86, -0.03], ["Ga", 2.86, 0.04, 2.79], ["Ga", 0.04, 2.86, 2.79], ["Ga", 0.04, 2.83, -2.83], ["Ga", 2.84, 0.04, -2.83], ["Ga", 2.84, 2.84, -0.03]], "-1": [["As", 1.34, 1.34, -1.35], ["As", -1.39, 1.26, 1.39], ["As", 1.27, -1.39, 1.39], ["As", -1.39, -1.39, -1.27], ["Ga", 2.79, 2.79, -0.01], ["Ga", 2.75, -0.05, 2.82], ["Ga", -2.83, 2.75, 0.05], ["Ga", -0.05, 2.75, 2.83], ["Ga", 2.75, -2.83, 0.05], ["Ga", 0.0, 2.79, -2.79], ["Ga", -2.83, -0.05, -2.75], ["Ga", 2.79, 0.0, -2.79], ["Ga", -0.05, -2.83, -2.76], ["Ga", -0.01, -2.86, 2.86], ["Ga", -2.86, -2.86, 0.01], ["Ga", -2.86, -0.01, 2.86]], "-2": [["As", 1.29, 1.29, -1.39], ["As", -1.42, 1.31, 1.26], ["As", 1.31, -1.42, 1.26], ["As", -1.34, -1.33, -1.35], ["Ga", -0.08, 2.76, 2.72], ["Ga", 2.75, -0.08, 2.73], ["Ga", 2.76, 2.76, -0.11], ["Ga", 0.02, -2.84, 2.74], ["Ga", -2.84, 0.03, 2.74], ["Ga", 2.77, 0.02, -2.84], ["Ga", 0.02, 2.77, -2.85], ["Ga", -0.05, -2.81, -2.83], ["Ga", -2.82, -2.82, -0.1], ["Ga", -2.81, -0.05, -2.83], ["Ga", 2.8, -2.86, -0.01], ["Ga", -2.86, 2.8, -0.01]]}}}, "notes": {"on all the methods": ["Charges from +3 to −3 were calculated, in a supercell of 64 atoms whose images lie 11.3 Å apart. There, at one mean-value k-point, away from Γ, VASP relaxed 56 defect structures with PBEsol, and then, with r²SCAN, the best at each charge that the defect held. A relaxation stops, often at its first step in the second functional, once it is predicted to gain under 4 meV more in the first or 8 meV in the second (16 after its first step), and that gain is counted. One that runs out of steps may have up to 50 meV left. The size correction (after Kumagai and Oba) uses a static permittivity of 13.1. Of the structures in PBEsol, 24 began from random distortions, at charges of +2, +1, 0, −1, −2 and −3. Where PBEsol left other forms near the best there, the lowest few were relaxed in r²SCAN too. That stage found no clearly lower state that is counted.", "Only the nearest neighbours are listed, so longer bonds may be left out.", "Every value leaves out spin–orbit coupling, which in r²SCAN narrows the host's gap by 0.10 eV (10%).", "The host was relaxed with its symmetry kept. On a coarser k-mesh that both codes took, VASP's gap with the supercell's PAW files differs from our DFT code's in HSE06 by −0.015 eV (−1.0%), and in DD-RSH-CAM by −0.066 eV (−3.8%). The conduction-band bottom is set by our DFT code's gap, so depths below it from VASP's cells would change by as much against VASP's own.", "DD-RSH-CAM's share of exact exchange comes from the electronic permittivity in r²SCAN, and wasn't made self-consistent. Fitted to the screening in the random-phase approximation on r²SCAN's bands, its inverse range is 1.20 Å⁻¹.", "The search can still miss a lower structure. In 91 settled defects of a random sample, twelve further random starting structures at each charge that they held lowered the least energy at some Fermi level by over 0.1 eV in 11, in r²SCAN's first supercell. The median of those falls was 0.4 eV (17% of the gap), and the largest 1.9 eV. Counting unstable charges too, 27 of 424 states fell by over 0.1 eV. This record's values include no such further random structures.", "To scale any error here, 0.1 eV is 6.7% of this crystal's gap in HSE06. The tests and other runs of ours that the methods' notes cite mostly used earlier builds of the programs."], "on r²SCAN": ["Aligned by the mean electrostatic potential, HSE06's valence-band top lies 0.17 eV below r²SCAN's, and its conduction-band bottom 0.25 eV above r²SCAN's, whose gap is 1.06 eV with the supercell's settings. Unless it is said below, a deep level stays put while those edges move, so its depth changes by that edge's shift.", "With r²SCAN, VASP also relaxed the states that are stable or nearly so in a larger supercell, of 128 atoms whose images lie 16.0 Å apart, and corrected them likewise. That changed their energies by +0.19 eV at +2, −0.01 eV at +1, +0.02 eV at 0, +0.13 eV at −1 and +0.07 eV at −2. In that cell they and the perfect crystal were last relaxed with four k-points in place of one, which by itself changed their energies by up to 0.08 eV, except that a state with a trapped or a widely spread carrier kept one, and takes that change from a state without it. The results include those changes, while the structures and the relaxation that follows a capture are the first cell's. Any other charge takes the change of the nearest one that was repeated. Counting from the valence-band top, the first cell alone gave (0/−1) at 0.39 eV; (−1/−2) at 1.36 eV. A still larger cell might move (0/−1) and the formation energy by up to as much again, either way.", "No positive state was found to be stable in the gap (though the crossing (+1/0) lies only 0.02 eV inside the valence band).", "At a charge of −1, with two unpaired electrons and 69% of the atoms' spin on one Ni, it has 4 As at 2.34 Å, where Al had 4 As at 2.45 Å. At a charge of −2, with one unpaired electron and 78% of the atoms' spin on one Ni, it has 4 As at 2.29 to 2.32 Å, where Al had 4 As at 2.45 Å. At a charge of 0, with three unpaired electrons and 57% of the atoms' spin on one Ni, it has 4 As at 2.35 Å, where Al had 4 As at 2.45 Å.", "These energies put the crystal 2 meV per atom above its competing phases of other formulas, which is within the functional's error, so it is taken as level with them, which narrows the chemical potentials' range or fixes them.", "At a charge of 0 the defect can capture an electron from the conduction-band bottom, which frees 0.98 eV. The atoms then move, by 2.4 amu^½ Å in mass-weighted distance, and give 0.14 eV to phonons, so the emission peaks at 0.85 eV. By the forces that set off that motion, the phonons' mean energy is 21 meV, and so the Huang–Rhys factor is 6.6. That makes the band 0.12 eV wide at half its height in the cold, and 0.20 eV at 300 K. The two states' parabolas cross 1.3 eV up, which is the classical barrier to capture without light. Any error in HSE06's gap passes into these energies. Stiff modes rule the phonons' mean energy, so the Huang–Rhys factor is a lower bound. This isn't the light of a transition within Ni's own d or f shells, which wasn't calculated. In our tests of an earlier version of this method in GaN, emission peaks were 0.15 to 0.9 eV too low, or 4 to 26% of its gap. This capture's relaxation rests on one k-point in the first supercell, and has no usable check on more. ", "Where Ni has a partly filled d or f shell, its levels are less sure, since r²SCAN misplaces such a shell. That near the conduction-band bottom, and at so high a charge, (−1/−2) may not lie in the gap at all, given the error of the correction for the cell's size.", "These numbers aren't settled, and are only for information. With the Fermi level at the valence-band top, the formation energy came out at 1.86 eV at a charge of +2.", "With the Fermi level at the valence-band top, the formation energy is 2.76 eV at a charge of +3. By these runs that charge is never stable, and in a larger cell the defect may not keep it.", "At a charge of +1 and −3, where it isn't stable, the last carriers may be the band's own, which only so small a cell holds near the defect. The level (−1/−2) lies inside r²SCAN's own conduction band, and would leave the gap if it moved with that edge to HSE06's.", "The chemical potentials rest on energies at 0 K in r²SCAN, by our DFT code, of the elements, the host and any competing phases, each relaxed within its symmetry and searched for lower magnetic states in small cells. Those phases were picked from lists of known and predicted crystals by earlier calculations and learned potentials' estimates, so one may have been missed. Unmeasured cells that seem to be only the host with a little of the guest weren't counted."], "on HSE06": ["Our DFT code then relaxed the perfect cell and nine of the defect's structures in HSE06, on the same lattice. The perfect cell's atoms hardly moved. The valence-band top and the gap of 1.48 eV are HSE06's by our DFT code for the crystal's own cell, whose atoms were relaxed likewise, but on a k-mesh and with its symmetry kept. That hardly changed the gap.", "At each structure's end our DFT code searched for a lower electronic state, with the net spin free. The atoms were held in that search, so it can miss a state that is lower only once they have moved. For the states that count it found none more than 0.03 eV lower.", "With r²SCAN, VASP also relaxed the states that are stable or nearly so in a larger supercell, of 128 atoms whose images lie 16.0 Å apart, and corrected them likewise. That changed their energies by +0.19 eV at +2, −0.01 eV at +1, +0.02 eV at 0, +0.13 eV at −1 and +0.07 eV at −2. In that cell they and the perfect crystal were last relaxed with four k-points in place of one, which by itself changed their energies by up to 0.08 eV, except that a state with a trapped or a widely spread carrier kept one, and takes that change from a state without it. HSE06 wasn't run in that cell, and its energies at those charges are given the same changes. A still larger cell might move a level by up to as much again, either way. Any other charge takes the change of the nearest one that was repeated.", "As the Fermi level rises through the gap, the defect's charge goes from 0 to −1, then −2. (0/−1) lies 0.25 eV above the valence-band top and 1.23 eV below the conduction-band bottom. (−1/−2) lies 1.31 eV above the valence-band top and 0.18 eV below the conduction-band bottom. No positive state was found to be stable in the gap.", "Counting from the valence-band top, the study from r²SCAN's energies, in the same gap, has (0/−1) at 0.50 eV; (−1/−2) at 1.30 eV.", "At a charge of −1, with two unpaired electrons and 73% of the atoms' spin on one Ni, it has 4 As at 2.40 Å, where Al had 4 As at 2.45 Å. At a charge of 0, with three unpaired electrons and 49% of the atoms' spin on one Ni, it has 4 As at 2.37 Å, where Al had 4 As at 2.45 Å. At a charge of −2, with one unpaired electron and 87% of the atoms' spin on one Ni, it has 4 As at 2.35 to 2.39 Å, where Al had 4 As at 2.45 Å.", "In HSE06 some of the charge is in a band at a charge of +3, +2 and +1, so those are left out.", "The defect's own relaxation in HSE06 gained 0.03 eV at 0, 0.07 eV at −1, 0.06 eV at −2 and 0.01 eV at −3.", "At a charge of 0 the defect can capture an electron from the conduction-band bottom, which frees 1.23 eV. The atoms then move, by 2.6 amu^½ Å in mass-weighted distance, and give 0.15 eV to phonons, so the emission peaks at 1.08 eV. By the forces that set off that motion, the phonons' mean energy is 21 meV, and so the Huang–Rhys factor is 7.4. That makes the band 0.13 eV wide at half its height in the cold, and 0.21 eV at 300 K. The two states' parabolas cross 1.9 eV up, which is the classical barrier to capture without light. Any error in HSE06's gap passes into these energies. Stiff modes rule the phonons' mean energy, so the Huang–Rhys factor is a lower bound. This isn't the light of a transition within Ni's own d or f shells, which wasn't calculated. This hybrid's light, as it's calculated here, wasn't checked against measurement. This capture's relaxation rests on one k-point in the first supercell, and has no usable check on more. ", "Where Ni has a partly filled d or f shell, its levels are less sure, since its starting structures and spins come from semilocal functionals, and a hybrid too can misplace such a shell. That near the conduction-band bottom, and at so high a charge, (−1/−2) may not lie in the gap at all, given the error of the correction for the cell's size."], "on DD-RSH-CAM": ["Our DFT code then relaxed the perfect cell and ten of the defect's structures in DD-RSH-CAM, on the same lattice. The perfect cell's atoms moved by up to 0.01 Å, which gained 0.00 eV, and the defect's structures were given the same moves beforehand. The valence-band top and the gap of 1.71 eV are DD-RSH-CAM's by our DFT code for the crystal's own cell, whose atoms were relaxed likewise, but on a k-mesh and with its symmetry kept. That hardly changed the gap. DD-RSH-CAM's share of exact exchange falls from 100% at short range to 9% at long range, which is the inverse of the crystal's electronic permittivity, and is half way between at 0.4 Å.", "At each structure's end our DFT code searched for a lower electronic state, with the net spin free. The atoms were held in that search, so it can miss a state that is lower only once they have moved. At a charge of −3 that search didn't finish.", "At a charge of 0 the defect was also relaxed from the structure and spin that it has in HSE06, which gave no clearly lower state that it holds tightly.", "With r²SCAN, VASP also relaxed the states that are stable or nearly so in a larger supercell, of 128 atoms whose images lie 16.0 Å apart, and corrected them likewise. That changed their energies by +0.19 eV at +2, −0.01 eV at +1, +0.02 eV at 0, +0.13 eV at −1 and +0.07 eV at −2. In that cell they and the perfect crystal were last relaxed with four k-points in place of one, which by itself changed their energies by up to 0.08 eV, except that a state with a trapped or a widely spread carrier kept one, and takes that change from a state without it. DD-RSH-CAM wasn't run in that cell, and its energies at those charges are given the same changes. A still larger cell might move a level by up to as much again, either way. Any other charge takes the change of the nearest one that was repeated.", "As the Fermi level rises through the gap, the defect's charge goes from 0 to −1. (0/−1) isn't settled: at a charge of 0, a further hole may well be held like the one before it, but this method can't show by how much. It isn't known whether the defect can turn positive.", "Counting from the valence-band top, the study from r²SCAN's energies, in HSE06's gap of 1.5 eV, has (0/−1) at 0.50 eV; (−1/−2) at 1.30 eV. That puts (0/−1) 0.98 eV and (−1/−2) 0.19 eV below HSE06's conduction-band bottom.", "At a charge of −1, with two unpaired electrons and 92% of the atoms' spin on one Ni, it has 4 As at 2.45 Å, where Al had 4 As at 2.44 Å.", "In DD-RSH-CAM some of the charge is in a band at a charge of +3, +2, +1 and 0, so those are left out.", "The defect's own relaxation in DD-RSH-CAM gained 0.33 eV at −1, 0.17 eV at −2 and 0.01 eV at −3.", "Where Ni has a partly filled d or f shell, its levels are less sure, since its starting structures and spins come from semilocal functionals, and a hybrid too can misplace such a shell.", "These further numbers aren't settled. A state at a charge of 0 isn't counted, since some of the charge is in a band. If it is counted, then by DD-RSH-CAM's own states, at +3, +2, +1, 0, −1, −2 and −3, (0/−1) lies 0.26 eV above the valence-band top. The energy of so spread a hole depends on the cell. At its one k-point, the perfect crystal's highest filled level lies 0.22 eV below the valence-band top, and the hole gains up to 0.15 eV by exchange with itself."]}, "run_times": ["HSE06 single point, with a search for lower states, in our DFT code, 2 runs (64 atoms): 328 to 1,297 s each on 8 vCPUs (AMD EPYC, Intel Xeon).", "HSE06 relaxation, with a search for lower states, in our DFT code, 11 runs (64 atoms): 191 to 3,548 s each on 8 vCPUs (AMD EPYC, Intel Xeon).", "HSE06 band edges of the host in our DFT code, 2 runs (16 atoms): 33 s each on 16 vCPUs (AMD EPYC).", "HSE06 relaxation of the host's own cell in our DFT code (16 atoms): 37 s on 16 vCPUs (Intel Xeon).", "DD-RSH-CAM single point, with a search for lower states, in our DFT code (64 atoms): 414 s on 8 vCPUs (AMD EPYC).", "DD-RSH-CAM relaxation, with a search for lower states, in our DFT code, 11 runs (64 atoms): 244 to 23,468 s each on 8 vCPUs (AMD EPYC, Intel Xeon).", "DD-RSH-CAM band edges of the host in our DFT code, 2 runs (16 atoms): 34 to 36 s each on 16 vCPUs (AMD EPYC).", "DD-RSH-CAM relaxation of the host's own cell in our DFT code (16 atoms): 61 s on 8 vCPUs (AMD EPYC).", "HSE06 single point of a reference in our DFT code, 2 runs (1 atoms): 7 to 94 s each on 8 vCPUs (AMD EPYC).", "r²SCAN single point, with a search for lower states, in our DFT code, 4 runs (64 atoms): 168 to 296 s each on 8 vCPUs (Intel Xeon).", "r²SCAN single point of a reference in our DFT code, 2 runs (1 atoms): 4 s each on 8 vCPUs (AMD EPYC)."]}